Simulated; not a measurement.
{"formula": "La3PdGa3", "space_group": "C2/m", "property": "electric field gradients and quadrupole couplings", "method": {"name": "r²SCAN", "program": "our DFT code", "known_error": "In our tests on 74 crystals, 83 quadrupole couplings of various elements lay typically 10% from the measured ones, and within 25% four times in five, though small ones can be far off."}, "notes": ["The gradients are for atoms at rest. Vzz is the tensor's principal value of largest size. A coupling is the size of eQVzz/h, for the isotope's tabulated quadrupole moment Q (Stone, IAEA, INDC(NDS)-0833, 2021). A site's number counts its element's sites in the structure's order.", "The gradient at Pd is what is left of large parts that cancel. In our repeats of gradients over 0.3 × 10²¹ V/m² that passed our other checks, our DFT code's and VASP's sizes differed by over a quarter at 3 of 36 sites of Pd and 12 of 55 of Pt.", "At La1, La2, La3 and Pd, a coarser mesh of k-points may change the gradient by up to a quarter, or by 0.04 × 10²¹ V/m² where it is small."], "caution": "Some of these results are doubtful; see the notes after them.", "structure": {"cell": {"a": 11.187, "b": 4.521, "c": 15.242, "beta": 110.03}, "sites": [["La", "4i", 0.0274, 0, 0.2684], ["La", "4i", 0.1787, 0, 0.5735], ["La", "4i", 0.3181, 0, 0.8922], ["Pd", "4i", 0.3934, 0, 0.1219], ["Ga", "4i", 0.0646, 0, 0.9491], ["Ga", "4i", 0.3204, 0, 0.2738], ["Ga", "4i", 0.4722, 0, 0.5768]], "relaxed_in": "r²SCAN", "starting_structure": "a calculated one from the Alexandria database"}, "values": {"sites": {"La1": {"Vzz_1e21_V_per_m2": -5.28, "asymmetry": 0.31, "isotope": "139La", "quadrupole_coupling_size_MHz": 26.3, "highest_NQR_line_MHz": 5.58}, "La2": {"Vzz_1e21_V_per_m2": 4.5, "asymmetry": 0.07, "isotope": "139La", "quadrupole_coupling_size_MHz": 22.4, "highest_NQR_line_MHz": 4.8}, "La3": {"Vzz_1e21_V_per_m2": 6.16, "asymmetry": 0.07, "isotope": "139La", "quadrupole_coupling_size_MHz": 30.7, "highest_NQR_line_MHz": 6.57}, "Pd": {"Vzz_1e21_V_per_m2": 14.8, "asymmetry": 0.03, "isotope": "105Pd", "quadrupole_coupling_size_MHz": 236, "highest_NQR_line_MHz": 70.8}, "Ga1": {"Vzz_1e21_V_per_m2": 6.23, "asymmetry": 0.21, "Vzz_axis": "at 89° to its shortest bond (to Ga)", "isotope": "69Ga", "quadrupole_coupling_size_MHz": 25.8, "highest_NQR_line_MHz": 13.0}, "Ga2": {"Vzz_1e21_V_per_m2": 1.86, "asymmetry": 0.34, "Vzz_axis": "towards a neighbouring Ga", "isotope": "69Ga", "quadrupole_coupling_size_MHz": 7.7, "highest_NQR_line_MHz": 3.92}, "Ga3": {"Vzz_1e21_V_per_m2": 2.87, "asymmetry": 0.92, "Vzz_axis": "along c", "isotope": "69Ga", "quadrupole_coupling_size_MHz": 11.9, "highest_NQR_line_MHz": 6.71}}}, "ground_state": {"method": "r²SCAN", "program": "our DFT code", "energy_above_hull_meV_per_atom": 41, "magnetic_order": "none"}, "notes_on_the_results": {"notes": ["By Löwdin's projections, Ga1's p orbital along the axis of Vzz holds 0.74 electrons, and the two across it 0.82 each on average; Ga2's p orbital along the axis of Vzz holds 0.75 electrons, and the two across it 0.83 each on average; Ga3's p orbital along the axis of Vzz holds 0.72 electrons, and the two across it 0.83 each on average. These counts move charge from anions to cations, so they compare only between sites with like neighbours, and to about 0.03 electron. In our tests an imbalance of under 0.2 electron followed the gradient poorly.", "Where the asymmetry is near 1, Vzz's sign and axis say little."]}, "run_times": {"this_property": ["Our DFT code, r²SCAN single point with electric field gradients, 2 runs (14 atoms): 29 s (288 k-points) and 49 s (576 k-points) on 16 vCPUs (AMD EPYC).", "Our DFT code, r²SCAN single point (14 atoms, 288 k-points): 26 s on 16 vCPUs (AMD EPYC).", "Together these used 28 vCPU-minutes."]}}